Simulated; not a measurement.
{"formula": "Tl2PbGeCl6", "space_group": "C2/m", "property": "electric field gradients and quadrupole couplings", "method": {"name": "r²SCAN+rVV10", "program": "dft", "known_error": "In our tests on 74 crystals, 83 quadrupole couplings of various elements lay typically 10% from the measured ones, and within 25% four times in five, though small ones can be far off."}, "notes": ["The gradients are for atoms at rest. Vzz is the tensor's principal value of largest size. A coupling is the size of eQVzz/h, for the isotope's tabulated quadrupole moment Q (Stone, IAEA, INDC(NDS)-0833, 2021). A site's number counts its element's sites in the structure's order.", "Spin–orbit coupling is left out, which can move the gradients at and beside Tl and Pb. In our tests it moved some heavy elements' by next to nothing, and Bi's in Bi₂Se₃ by over half.", "We haven't compared a gradient at Tl and Pb with measurement, so the known error doesn't cover it.", "The remaining notes are on the crystal's structure and ground state.", "Without spin–orbit coupling, the gap in r²SCAN+rVV10 of a halide of Tl or Pb is typically about 10% too narrow.", "With spin–orbit coupling a gap in r²SCAN+rVV10 is usually too narrow, so it needn't be nearer the real one than the gap without."], "caution": "Some of these results are doubtful; see the notes after them.", "values": {"sites": {"Tl": {"Vzz_1e21_V_per_m2": -5.13, "asymmetry": 0.27}, "Pb": {"Vzz_1e21_V_per_m2": 5.76, "asymmetry": 0.82}, "Ge": {"Vzz_1e21_V_per_m2": 0.72, "asymmetry": 0.78, "isotope": "73Ge", "quadrupole_coupling_size_MHz": 3.4, "highest_NQR_line_MHz": 0.537}, "Cl1": {"Vzz_1e21_V_per_m2": 9.01, "asymmetry": 0.18, "Vzz_axis": "towards a neighbouring Ge", "isotope": "35Cl", "quadrupole_coupling_size_MHz": 17.8, "highest_NQR_line_MHz": 8.95}, "Cl2": {"Vzz_1e21_V_per_m2": 8.42, "asymmetry": 0.11, "Vzz_axis": "towards a neighbouring Ge", "isotope": "35Cl", "quadrupole_coupling_size_MHz": 16.6, "highest_NQR_line_MHz": 8.33}}}, "structure": {"cell": {"a": 12.688, "b": 7.413, "c": 7.671, "beta": 124.59}, "sites": [["Tl", "4i", 0.2421, 0, 0.7215], ["Pb", "2a", 0, 0, 0], ["Ge", "2d", 0, 0.5, 0.5], ["Cl", "4i", 0.264, 0, 0.1597], ["Cl", "8j", 0.0604, 0.2551, 0.322]], "relaxed_in": "r²SCAN+rVV10", "starting_structure": "a calculated one from the Alexandria database"}, "ground_state": {"method": "r²SCAN+rVV10", "program": "dft", "energy_above_hull_meV_per_atom": 65, "magnetic_order": "none"}, "notes_on_the_results": {"notes": ["By Löwdin's projections, Cl1's p orbital along the axis of Vzz holds 1.69 electrons, and the two across it 1.88 each on average; Cl2's p orbital along the axis of Vzz holds 1.69 electrons, and the two across it 1.87 each on average. These counts move charge from anions to cations, so they compare only between sites with like neighbours, and to about 0.03 electron. In our tests an imbalance of under 0.2 electron followed the gradient poorly.", "Where the asymmetry is near 1, Vzz's sign and axis say little."]}, "run_times": {"this_property": ["r²SCAN+rVV10 single point with electric field gradients (10 atoms, 5×5×5 k-mesh): 25 s on 4 vCPUs (Intel Xeon).", "r²SCAN+rVV10 single point (10 atoms, 5×5×5 k-mesh): 30 s on 4 vCPUs (Intel Xeon).", "Together these used 3.7 vCPU-minutes."]}}